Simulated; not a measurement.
{"formula": "Li3MoO4", "space_group": "Pmmn", "property": "Bader charges", "method": {"name": "r²SCAN+U (U = 2.7 eV on Mo), with Bader's analysis of the density", "program": "our DFT code", "known_error": "In our tests on over 100 crystals, our DFT code's and VASP's mean charges of an element differed by 0.01 e in the median, and by about 0.3 e at most, in perchlorates, where our DFT code's match a calculation with all the electrons."}, "notes": ["Sites are numbered by element in the order of the structure's list, and are given only where an element's atoms differ by 0.05 e or more.", "A Bader charge is not an oxidation state: in a salt it's usually smaller, and in an alloy it also counts how the atoms share the space.", "Our own script averages the atoms' charges, and gives any maximum of the density on a bond between two like atoms of a non-metal or metalloid to those atoms.", "The remaining notes are on the crystal's structure and ground state.", "The gap in r²SCAN+U may be too narrow, but a U on Mo or W can also open a gap in a crystal that is really a metal.", "r²SCAN+U can choose the wrong magnetic order, or give one to a crystal that really has none.", "A U can give moments to a compound with one d electron that really has none, as it does the metal SrVO₃, and VO₂, whose ions really pair."], "caution": "The crystal's structure or ground state is in some doubt; see the notes after the results.", "structure": {"origin_choice": 2, "cell": {"a": 4.076, "b": 6.697, "c": 5.991}, "sites": [["Li", "2a", 0.25, 0.25, 0.1907], ["Li", "4e", 0.25, 0.5055, 0.655], ["Mo", "2b", 0.25, 0.75, 0.1511], ["O", "2a", 0.25, 0.25, 0.845], ["O", "2b", 0.25, 0.75, 0.8497], ["O", "4e", 0.25, 0.521, 0.327]], "relaxed_in": "r²SCAN+U (U = 2.7 eV on Mo)", "starting_structure": "a calculated one from the Open Quantum Materials Database"}, "values": {"mean_charges_e": {"Li": 0.9, "Mo": 2.55, "O": -1.31}, "charges_of_unlike_sites_e": {"O1": -1.36, "O2": -1.26, "O3": -1.31}, "mean_basin_volumes_Å3": {"Li": 2.9, "Mo": 10.8, "O": 15.6}}, "ground_state": {"method": "r²SCAN+U", "program": "our DFT code", "energy_above_hull_meV_per_atom": 5, "magnetic_order": "antiferromagnetic"}, "notes_on_the_results": {"notes": ["The remaining notes are on the crystal's structure and ground state.", "Against the structure on which the magnetic orders were first compared, the lowest one's relaxation strains the crystal by up to 2.3% and shifts atoms by up to 0.06 Å."]}, "run_times": {"this_property": ["Our DFT code, r²SCAN+U single point with Bader charges (32 atoms, 120 k-points, spin-polarised): 45 s on 16 vCPUs (Intel Xeon)."]}}